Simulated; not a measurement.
{"formula": "Na2BSO4F3", "space_group": "P-1", "property": "elastic stiffness", "method": {"name": "r²SCAN, from the stresses under strains of about 1% with the atoms relaxed, at 0 K", "program": "dft", "known_error": "In our tests of r²SCAN on semiconductors and insulators without moments, the bulk modulus was typically 6% from the measured one (167 crystals), and the shear modulus 4%, mostly too high (57)."}, "notes": ["The constants are the independent ones, in Voigt's notation, with x along a and y in the plane of a and b.", "The first three moduli are a polycrystal's, as Hill's means of Reuss's and Voigt's bounds, and they give the sound speeds and the Debye temperature. The hydrostatic bulk modulus is a single crystal's, in the limit of zero pressure. The minimum conductivity is Cahill's estimate of what vibrations alone would carry in the same solid fully disordered, at high temperature, and isn't the crystal's.", "An elastically stable crystal can still have unstable vibrations.", "The remaining notes are on the crystal's structure and ground state.", "The gap in r²SCAN is typically 20 to 30% too narrow, by our tests."], "caution": "Some of these results are doubtful; see the notes after them.", "structure": {"cell": {"a": 6.567, "b": 6.574, "c": 6.594, "alpha": 83.92, "beta": 66.82, "gamma": 83.27}, "sites": [["Na", "2i", 0.2386, 0.4155, 0.2644], ["Na", "2i", 0.2263, 0.8488, 0.8895], ["B", "2i", 0.3395, 0.8848, 0.3562], ["S", "2i", 0.269, 0.354, 0.775], ["O", "2i", 0.1487, 0.2022, 0.9467], ["O", "2i", 0.1437, 0.4504, 0.6462], ["O", "2i", 0.3501, 0.5031, 0.8702], ["O", "2i", 0.4745, 0.2391, 0.6042], ["F", "2i", 0.1778, 0.9196, 0.5633], ["F", "2i", 0.2593, 0.7812, 0.2316], ["F", "2i", 0.4103, 0.0737, 0.2405]], "relaxed_in": "r²SCAN", "starting_structure": "a calculated one from the Materials Project"}, "values": {"bulk_modulus_GPa": 29.8, "shear_modulus_GPa": 16.0, "young_modulus_GPa": 40.8, "poisson_ratio": 0.27, "elastically_stable": true, "elastic_constants_GPa": {"C11": 57.8, "C12": 18.5, "C13": 19.6, "C22": 75.3, "C23": 12.8, "C33": 60.1, "C44": 13.9, "C55": 18.9, "C66": 14.2, "C14": -0.8, "C15": 2.0, "C16": -3.6, "C24": -0.8, "C25": 1.2, "C26": 2.5, "C34": -3.7, "C35": 15.5, "C36": -3.6, "C45": 3.7, "C46": -2.1, "C56": 3.8}, "density_g_per_cm3": 2.69, "hydrostatic_bulk_modulus_GPa": 26.9, "bulk_modulus_bounds_GPa": [26.9, 32.8], "shear_modulus_bounds_GPa": [13.2, 18.9], "universal_anisotropy_index": 2.4, "bulk_over_shear_modulus": 1.86, "young_moduli_along_x_y_z_GPa": [47.7, 66.7, 34.1], "linear_compressibilities_along_x_y_z_per_TPa": [10.2, 7.5, 19.5], "longitudinal_sound_speed_km_per_s": 4.37, "transverse_sound_speed_km_per_s": 2.44, "mean_sound_speed_km_per_s": 2.72, "debye_temperature_K": 356, "minimum_lattice_thermal_conductivity_W_per_m_K": 0.99}, "ground_state": {"method": "r²SCAN", "program": "dft", "energy_above_hull_meV_per_atom": 0, "magnetic_order": "none"}, "notes_on_the_results": {"notes": ["The crystal is so anisotropic that its polycrystal's shear modulus, and what follows from that, is only a rough guide."]}, "run_times": {"this_property": ["r²SCAN relaxation in a fixed cell for the elastic constants, 13 runs (22 atoms, 80 k-points): from 12 s (2 steps) to 29 s (7 steps) on 16 vCPUs (AMD EPYC), summing to 5.0 min."]}}